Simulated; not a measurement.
{"formula": "Mn3NiN", "space_group": "Pm-3m", "property": "plasma frequency and Fermi velocity", "method": {"name": "r²SCAN", "program": "The DFT code and BoltzTraP2 26.3.1", "known_error": "In our tests on 28 metals, its plasma frequencies missed the measured ones by 13% in the median and were mostly too high, most of all in the magnets Fe and FeSn, at 1.7 and 2.6 times the measured."}, "notes": ["BoltzTraP2 interpolated the bands from 175 irreducible k-points. The sums over the Fermi surface are at 300 K, without spin–orbit coupling, averaged over magnetic domains. The plasma frequency is Drude's, unscreened. All electrons are taken to have one mean free path λ, which isn't calculated. Correlations that make electrons heavier are left out.", "These are the figures of the magnetic order that is given, and can change much with that order.", "The remaining notes are on the crystal's structure and ground state.", "r²SCAN can give a metal moments that are too large, or that the real one lacks, and can choose the wrong order.", "r²SCAN's large moments on Mn made several metals' volumes over 5% too large in our tests."], "caution": "The crystal's structure or ground state is in some doubt; see the notes after the results.", "structure": {"cell": {"a": 3.88}, "sites": [["Mn", "3c", 0, 0.5, 0.5], ["Ni", "1a", 0, 0, 0], ["N", "1b", 0.5, 0.5, 0.5]], "relaxed_in": "r²SCAN", "starting_structure": "a measured one from the Crystallography Open Database"}, "values": {"plasma_frequency_eV": 3.0, "rms_fermi_velocity_1e5_m_per_s": 2.66, "resistivity_times_mean_free_path_1e-16_ohm_m2": 15.7}, "ground_state": {"method": "r²SCAN", "program": "dft", "energy_above_hull_meV_per_atom": 53, "magnetic_order": "antiferromagnetic"}, "notes_on_the_results": {"notes": ["The remaining notes are on the crystal's structure and ground state.", "In its magnetic order, a distortion strains the crystal by up to 0.8% and shifts atoms by up to 0.06 Å, which is averaged out in the structure that is given."]}, "run_times": {"this_property": ["r²SCAN single point with band energies, 3 runs (10 atoms, 810 k-points, spin-polarised): from 9 s (bands at 72 k-points) to 26 s (bands at 320 k-points) on 16 vCPUs (AMD EPYC), summing to 59 s.", "BoltzTraP2, band interpolation and Boltzmann transport, 2 runs (10 atoms): 3 s (6 bands, 72 irreducible k-points) and 3 s (8 bands, 175 irreducible k-points) on 4 vCPUs (AMD EPYC).", "Together these used 16 vCPU-minutes."]}}